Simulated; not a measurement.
{"formula": "AgMgF4", "space_group": "P2_1/c", "property": "electronic permittivity and Born charges", "method": {"name": "HSE06 perturbation theory, with the ions held, on the structure from r²SCAN, in its magnetic order and averaged over that order's domains", "program": "dft", "known_error": "In our tests of HSE06 on 15 magnetic insulators, beside four in which it gave no value or didn't finish, the electronic permittivity was typically 6% from the measured one, and no crystal's mean error was much over 10%, except in two compounds of Eu, whose values were 20 and 51% too high, but no tested crystal had a moment on a 4d or 5d metal."}, "notes": ["The indices and the reflectance, at normal incidence, hold well below the gap and above the vibrations, and the polarisability is by Clausius and Mossotti's relation. A single permittivity is a mean over directions, and the single index and the reflectance follow from the mean electronic permittivity. The principal indices are listed lowest first, and the birefringence is their spread.", "Tensors have x along a and y in the plane of a and b, and a Born tensor is that of the atom at its site's listed position, with a row for each direction of the field. An element's sites are numbered in the structure's order.", "The structure's stability wasn't tested in HSE06.", "The remaining notes are on the crystal's structure and ground state.", "r²SCAN can choose the wrong magnetic order, or give one to a crystal that really has none."], "caution": "Some of these results are doubtful; see the notes after them.", "structure": {"cell": {"a": 5.632, "b": 4.866, "c": 5.714, "beta": 106.59}, "sites": [["Ag", "2a", 0, 0, 0], ["Mg", "2d", 0.5, 0, 0.5], ["F", "4e", 0.1706, 0.1674, 0.4043], ["F", "4e", 0.3703, 0.7047, 0.6823]], "relaxed_in": "r²SCAN", "starting_structure": "a calculated one from the Alexandria database"}, "values": {"electronic_permittivity": 2.57, "refractive_index": 1.6, "principal_refractive_indices": [1.548, 1.607, 1.649], "birefringence": 0.101, "reflectance_below_the_gap": 0.053, "electronic_polarisability_Å3_per_formula_unit": 6.14, "electronic_permittivity_tensor": [[2.58, 0, 0.03], [0, 2.72, 0], [0.03, 0, 2.4]], "born_charges_e": [{"site": "Ag", "mean": 2.29, "tensor": [[2.21, 0.27, 0.04], [0.41, 2.6, 0.07], [0.05, -0.31, 2.07]]}, {"site": "Mg", "mean": 2.23, "tensor": [[2.47, 0.25, 0.2], [-0.22, 2.15, -0.4], [0.02, 0.12, 2.06]]}, {"site": "F1", "mean": -1.12, "tensor": [[-1.08, 0.46, 0.05], [0.55, -1.3, -0.23], [0.09, -0.34, -0.98]]}, {"site": "F2", "mean": -1.14, "tensor": [[-1.26, -0.29, -0.17], [-0.31, -1.07, 0.14], [-0.12, 0.11, -1.08]]}]}, "ground_state": {"method": "r²SCAN", "program": "dft", "energy_above_hull_meV_per_atom": 41, "magnetic_order": "antiferromagnetic"}, "notes_on_the_results": {"notes": ["Where the gap without exact exchange is narrow or closed, as it is here, HSE06's electronic permittivity can be far off.", "The remaining notes are on the crystal's structure and ground state.", "Without a U, the gap in r²SCAN of a compound with moments on an open d shell can be several times too narrow."]}, "run_times": {"this_property": ["HSE06 single point (24 atoms, 30 k-points, spin-polarised): 53 s on 16 vCPUs (AMD EPYC).", "HSE06 DFPT permittivity and Born charges with their ground state (24 atoms, 30 k-points, further k-points of its own for the field's response, spin-polarised): 13 min on 32 vCPUs (Intel Xeon).", "Together these used 7.0 vCPU-hours."]}}